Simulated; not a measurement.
{"formula": "La3In2Ga3O12", "space_group": "Ia-3d", "property": "spin–orbit splittings at the band edges", "method": {"name": "r²SCAN with spin–orbit coupling", "program": "dft", "known_error": "In our tests on 11 semiconductors with no atom heavier than tellurium, r²SCAN's split-off energies were typically 5% under the measured ones (in Carrier and Wei, arXiv:cond-mat/0403409), while its gaps are usually too narrow, and its spin splittings have had only one test against measurement (Sakano et al., arXiv:1205.3005)."}, "notes": ["The bands, and so the gap, were made self-consistent with spin–orbit coupling, with no atom moved.", "The crystal has an inversion, which with time reversal keeps every level twofold, so no band's spins are split.", "The remaining notes are on the crystal's structure and ground state.", "The gap in r²SCAN is typically 20 to 30% too narrow, by our tests."], "structure": {"cell": {"a": 12.964}, "sites": [["La", "24c", 0.125, 0, 0.25], ["In", "16a", 0, 0, 0], ["Ga", "24d", 0.375, 0, 0.25], ["O", "96h", 0.0319, 0.0552, 0.6552]], "relaxed_in": "r²SCAN", "starting_structure": "a calculated one from the Materials Project"}, "values": {"r²SCAN_gap_without_the_coupling_eV": 3.48, "r²SCAN_gap_with_the_coupling_eV": 3.47, "valence_top_at": "Γ", "conduction_bottom_at": "Γ", "valence_spin_splitting_meV": 0, "valence_spin_splitting_coefficient_α_eV_Å": 0, "conduction_spin_splitting_meV": 0, "conduction_spin_splitting_coefficient_α_eV_Å": 0}, "ground_state": {"method": "r²SCAN", "program": "dft", "energy_above_hull_meV_per_atom": 0, "magnetic_order": "none"}, "notes_on_the_results": {"notes": ["Without the coupling, neither edge is a threefold level that lies clear of the other bands, so no split-off energy is given."]}, "run_times": {"this_property": ["r²SCAN+SOC single point with band energies (80 atoms, 2×2×2 k-mesh, with a search for the band edges over many further k-points): 67 s on 16 vCPUs (AMD EPYC)."]}}